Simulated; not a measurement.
{"formula": "Sr2LaMn2O7", "space_group": "I4/mmm", "property": "Bader charges", "method": {"name": "r²SCAN+U (U = 1.7 eV on Mn), with Bader's analysis of the density", "program": "our DFT code", "known_error": "In our tests on over 100 crystals, our DFT code's and VASP's mean charges of an element differed by 0.01 e in the median, and by about 0.3 e at most, in perchlorates, where our DFT code's match a calculation with all the electrons."}, "notes": ["Sites are numbered by element in the order of the structure's list, and are given only where an element's atoms differ by 0.05 e or more.", "A Bader charge is not an oxidation state: in a salt it's usually smaller, and in an alloy it also counts how the atoms share the space.", "Our own script averages the atoms' charges, and gives any maximum of the density on a bond between two like atoms of a non-metal or metalloid to those atoms.", "Electrons between the atoms, as in an electride, count as an atom's unless the density has a maximum there.", "The remaining notes are on the crystal's structure and ground state.", "r²SCAN+U can choose the wrong magnetic order, or give one to a crystal that really has none."], "caution": "The crystal's structure or ground state is in some doubt; see the notes after the results.", "values": {"mean_charges_e": {"Sr": 1.59, "La": 2.17, "Mn": 1.89, "O": -1.31}, "charges_of_unlike_sites_e": {"O1": -1.28, "O2": -1.36, "O3": -1.29}, "mean_basin_volumes_Å3": {"Sr": 16.2, "La": 17.0, "Mn": 6.8, "O": 12.5}}, "structure": {"cell": {"a": 3.874, "c": 20.016}, "sites": [["Sr", "4e", 0, 0, 0.1834], ["La", "2a", 0, 0, 0], ["Mn", "4e", 0, 0, 0.402], ["O", "2b", 0, 0, 0.5], ["O", "4e", 0, 0, 0.3068], ["O", "8g", 0, 0.5, 0.0921]], "relaxed_in": "r²SCAN+U (U = 1.7 eV on Mn)", "starting_structure": "a calculated one from the Alexandria database"}, "ground_state": {"method": "r²SCAN+U", "program": "our DFT code", "energy_above_hull_meV_per_atom": 0, "magnetic_order": "ferromagnetic", "kind_of_order_is_decided_in_this_method": false}, "notes_on_the_results": {"notes": ["The remaining notes are on the crystal's structure and ground state.", "The magnetic order is undecided, since the lowest states are too close to rank with confidence.", "The Mn ions lie on a symmetry axis and, by a rough count from the net moment, may have their d level partly filled, and no run started from a Jahn–Teller distortion that alternates from ion to ion. So r²SCAN+U could have missed a gap that needs such a distortion, or an order of the orbitals or charges.", "The crystal comes out as a metal with its U, which suits insulators: a U favours moments, and an order of charges or orbitals that would open a gap can be missed."]}, "run_times": {"this_property": ["Our DFT code, r²SCAN+U single point with Bader charges (12 atoms, 784 k-points, spin-polarised): 23 s on 16 vCPUs (AMD EPYC)."]}}